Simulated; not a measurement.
{"material": "amorphous Si₈₈La₁₂ oxide", "family": "silicate glasses and oxynitrides", "design": {"base": "Si", "second": "La", "second_percent": 12, "third": null, "third_percent": 0, "fourth": null, "fourth_percent": 0, "nitrogen": 0}, "nominal_atomic_percent": {"La": 4.08, "O": 65.99, "Si": 29.93}, "method": "One cell of this glass, which learned potentials quenched from the melt and DFT then relaxed. One cell's values scatter about the glass's. Springs kept the hot anions from pairing. So fast a quench leaves more disorder than a real glass has, and the composition may really crystallise or unmix. VASP then calculated the cells in r²SCAN+rVV10 at one k-point, without spin. A cell counts as relaxed if no force is over 0.15 eV/Å. A learned potential proposes how the ions follow a strain or a field, and directions in which it slides are pinned. That can leave one cell's modulus a fifth too high. The moduli are Voigt's averages, an upper bound. Neighbours are counted within 1.32 times the cation's usual distance to its three nearest anions, and their means are over the cations. The mean bond length averages each kind of bond's median. The formation energy is from the elements' crystals and molecules, whose runs had their own cutoff and k-meshes, with no correction. The electrons' responses are plain r²SCAN's. The spectrum is of independent electrons on a finer mesh, with the empty bands raised by HSE06's shift. Tauc's line is fitted where α is 30,000 to 200,000 per cm, and no gap is given where it ends well below the cells' lowest transitions. The index is at 633 nm, from ε∞ in a finite field, with that spectrum's dispersion.", "check_against_measurements": {"summary": "Against measurements on dense films and bulk glasses of oxides and oxynitrides, this method's mean error, and its root-mean-square error in a change, were: density 1% low and 5% (45 cases); Young's modulus 18% low and 21% (29 cases); index 1% high and 3% (34 cases); dielectric constant κ 3% low and 37% (76 cases); Tauc gap 13% low and 23% (31 cases, and 1 with no value). Over amorphous materials of all sorts, they were 1% high and 2% for 50 bond lengths, and 1% high and 13% for 53 coordination numbers. No formation energy or thermal conductivity was compared.", "properties": {"density": {"bar": "met", "least_change_taken_as_resolved": "12%"}, "Young's modulus": {"bar": "missed, with an error in a change of 21% (23% among films), against a bar of 11% and 64% for predicting no change", "least_change_taken_as_resolved": "26%"}, "refractive index": {"bar": "missed, with an error in a change of 4.1% among films, against a bar of 3.5% and 19% for predicting no change", "least_change_taken_as_resolved": "7%"}, "dielectric constant κ": {"bar": "missed, with an error in a change of 37% (45% among films), against a bar of 15% and 90% for predicting no change", "least_change_taken_as_resolved": "45%"}, "Tauc gap": {"bar": "missed, with an error in a change of 23%, against a bar of 9% and 39% for predicting no change", "least_change_taken_as_resolved": "26%"}, "mean bond length": {"bar": "missed, with an error in a change of 2.7% among films, against a bar of 2% and 22% for predicting no change", "least_change_taken_as_resolved": "4%"}, "mean coordination number": {"bar": "missed, with an error in a change of 13% (15% among films), against a bar of 10% and 69% for predicting no change", "least_change_taken_as_resolved": "17%"}}}, "atoms_in_the_cell": {"La": 4, "O": 66, "Si": 30}, "density_g_per_cm3": 2.879, "youngs_modulus_gpa": 73.629, "mean_coordination": 4.294, "mean_bond_length_angstrom": 1.785, "formation_energy_ev_per_atom": -3.057, "static_dielectric_constant": 5.723, "refractive_index": 1.565, "tauc_gap_ev": 6.578, "bulk_modulus_gpa": 44.709, "shear_modulus_gpa": 30.04, "electronic_dielectric_constant": 2.42, "hse06_gap_between_levels_at_gamma_ev": 6.069, "failures": [], "structure_from_the_learned_potential": {"cubic_cell_side_angstrom": 11.24, "positions_angstrom": {"La": [[0.689, 10.433, 9.15], [7.19, 4.96, 7.82], [6.132, 7.881, 11.08], [7.51, 5.182, 2.707]], "O": [[8.585, 9.271, 1.126], [4.757, 7.439, 8.771], [2.426, 10.566, 6.645], [5.326, 1.029, 1.745], [4.731, 5.877, 6.582], [2.741, 0.847, 1.901], [4.413, 1.046, 6.409], [6.585, 9.826, 9.78], [1.829, 1.746, 6.068], [8.622, 0.415, 9.466], [0.241, 4.989, 2.493], [1.803, 8.224, 5.807], [4.253, 5.235, 4.006], [8.966, 11.207, 5.661], [9.911, 2.288, 10.709], [0.874, 9.085, 10.865], [0.994, 1.127, 11.086], [4.866, 3.127, 9.12], [4.191, 1.823, 3.937], [10.685, 2.67, 5.596], [0.213, 5.184, 8.541], [0.528, 7.263, 3.78], [9.508, 8.072, 10.324], [4.366, 8.539, 6.464], [6.348, 2.768, 0.114], [9.365, 6.133, 3.508], [3.264, 7.976, 10.758], [0.114, 0.39, 4.525], [6.807, 7.241, 7.289], [2.545, 9.102, 1.826], [7.052, 0.08, 7.451], [6.768, 5.273, 4.998], [5.149, 9.112, 1.4], [2.162, 3.527, 1.515], [7.791, 0.644, 1.322], [9.29, 6.673, 8.162], [6.301, 5.172, 9.97], [1.251, 2.809, 3.818], [2.508, 6.25, 8.706], [4.13, 10.49, 3.427], [9.298, 10.568, 3.219], [10.226, 2.028, 8.133], [4.184, 4.437, 0.052], [4.051, 7.802, 3.482], [10.615, 9.179, 5.179], [8.215, 2.341, 6.45], [8.034, 6.778, 0.81], [9.566, 4.486, 6.965], [2.859, 1.185, 8.423], [5.148, 3.427, 5.779], [10.971, 2.497, 1.801], [2.98, 6.0, 1.82], [2.569, 8.822, 8.346], [8.035, 3.134, 9.013], [7.162, 2.909, 2.573], [8.612, 9.363, 8.193], [10.253, 0.055, 0.913], [3.413, 1.928, 10.787], [6.532, 1.116, 5.054], [11.055, 6.62, 6.212], [10.565, 7.326, 1.457], [5.584, 6.287, 1.921], [2.259, 3.599, 8.939], [1.643, 5.226, 10.891], [11.049, 8.661, 8.246], [2.864, 10.615, 10.898]], "Si": [[7.608, 10.511, 8.787], [5.521, 3.875, 10.494], [10.757, 6.423, 2.82], [2.905, 0.853, 6.83], [0.327, 7.848, 5.257], [4.249, 6.336, 2.795], [2.541, 0.836, 0.314], [9.059, 1.988, 9.362], [9.587, 8.206, 8.723], [4.041, 9.121, 2.537], [2.785, 4.812, 0.753], [0.829, 3.508, 2.433], [6.694, 1.875, 1.471], [3.384, 2.492, 9.278], [1.627, 5.039, 9.289], [4.132, 0.73, 2.754], [8.902, 10.764, 1.657], [5.129, 1.903, 5.243], [0.662, 1.854, 4.956], [5.253, 7.341, 7.178], [10.447, 5.79, 7.432], [9.702, 2.854, 6.828], [2.842, 9.002, 6.716], [5.23, 4.993, 5.271], [9.24, 7.818, 0.663], [10.798, 1.522, 0.552], [10.068, 10.613, 4.63], [7.683, 0.814, 6.16], [2.33, 9.144, 0.249], [3.214, 7.587, 9.195]]}}, "structure_relaxed_by_dft": {"cubic_cell_side_angstrom": 11.228, "positions_angstrom": {"La": [[0.683, 10.444, 9.143], [7.173, 4.937, 7.776], [6.133, 7.875, 11.089], [7.516, 5.181, 2.736]], "O": [[8.588, 9.269, 1.115], [4.761, 7.442, 8.783], [2.426, 10.55, 6.636], [5.313, 1.022, 1.74], [4.725, 5.864, 6.604], [2.726, 0.845, 1.899], [4.417, 1.031, 6.393], [6.567, 9.818, 9.766], [1.828, 1.741, 6.074], [8.607, 0.415, 9.46], [0.276, 4.987, 2.473], [1.806, 8.21, 5.806], [4.204, 5.228, 4.025], [8.978, 11.202, 5.666], [9.898, 2.295, 10.694], [0.839, 9.099, 10.867], [1.003, 1.146, 11.058], [4.883, 3.126, 9.1], [4.184, 1.84, 3.926], [10.674, 2.659, 5.579], [0.215, 5.176, 8.52], [0.565, 7.253, 3.763], [9.475, 8.042, 10.305], [4.368, 8.526, 6.468], [6.338, 2.779, 0.118], [9.395, 6.123, 3.522], [3.221, 7.952, 10.764], [0.131, 0.379, 4.519], [6.811, 7.235, 7.283], [2.506, 9.096, 1.845], [7.043, 0.086, 7.438], [6.732, 5.272, 5.0], [5.107, 9.098, 1.405], [2.193, 3.513, 1.513], [7.781, 0.653, 1.311], [9.284, 6.671, 8.138], [6.308, 5.188, 9.95], [1.27, 2.804, 3.817], [2.526, 6.229, 8.7], [4.112, 10.486, 3.436], [9.285, 10.573, 3.212], [10.206, 2.025, 8.117], [4.178, 4.451, 0.023], [4.028, 7.794, 3.496], [10.602, 9.159, 5.151], [8.199, 2.346, 6.425], [8.029, 6.774, 0.838], [9.554, 4.482, 6.944], [2.872, 1.175, 8.419], [5.136, 3.419, 5.788], [10.978, 2.497, 1.796], [2.974, 6.003, 1.811], [2.561, 8.804, 8.345], [8.009, 3.125, 8.999], [7.132, 2.905, 2.59], [8.595, 9.356, 8.182], [10.25, 0.065, 0.907], [3.431, 1.922, 10.777], [6.53, 1.108, 5.026], [11.049, 6.609, 6.191], [10.569, 7.316, 1.448], [5.576, 6.264, 1.954], [2.264, 3.584, 8.926], [1.626, 5.209, 10.878], [11.038, 8.663, 8.237], [2.857, 10.593, 10.897]], "Si": [[7.592, 10.504, 8.775], [5.526, 3.887, 10.472], [10.777, 6.414, 2.81], [2.911, 0.845, 6.827], [0.336, 7.836, 5.239], [4.227, 6.327, 2.809], [2.547, 0.835, 0.307], [9.042, 1.988, 9.35], [9.574, 8.2, 8.707], [4.006, 9.114, 2.551], [2.784, 4.811, 0.743], [0.858, 3.502, 2.428], [6.677, 1.877, 1.471], [3.4, 2.484, 9.268], [1.627, 5.024, 9.273], [4.117, 0.735, 2.753], [8.897, 10.765, 1.649], [5.127, 1.898, 5.23], [0.673, 1.847, 4.95], [5.254, 7.336, 7.189], [10.438, 5.785, 7.412], [9.689, 2.85, 6.807], [2.84, 8.989, 6.717], [5.193, 4.984, 5.28], [9.24, 7.811, 0.664], [10.797, 1.529, 0.54], [10.064, 10.602, 4.618], [7.676, 0.81, 6.141], [2.298, 9.13, 0.265], [3.211, 7.575, 9.198]]}}, "run_times": ["melt and quench on the learned potential PET-MAD-S 1.6 (with VASP's single points, to correct its pressure), 5 runs (100 atoms): 4,384 to 6,954 s each on 4 vCPUs (AMD EPYC, Intel Xeon).", "r²SCAN+rVV10 relaxation in VASP, 6 runs (100 atoms): 268 to 1,398 s each on 16 vCPUs (AMD EPYC, Intel Xeon).", "r²SCAN response to a field in VASP, 4 runs (100 atoms): 1,085 to 1,683 s each on 16 vCPUs (AMD EPYC, Intel Xeon).", "r²SCAN+rVV10 force constants in VASP, 4 runs (100 atoms): 487 to 1,025 s each on 16 vCPUs (AMD EPYC, Intel Xeon).", "r²SCAN+rVV10 elastic constants in VASP, 6 runs (100 atoms): 761 to 1,522 s each on 16 vCPUs (AMD EPYC, Intel Xeon).", "HSE06 levels in VASP, 4 runs (100 atoms): 164 to 402 s each on 16 vCPUs (AMD EPYC).", "r²SCAN optical spectrum in VASP, 4 runs (100 atoms): 438 to 817 s each on 16 vCPUs (AMD EPYC, Intel Xeon).", "r²SCAN response to a field in VASP (again, by damped steps, as the Born charges had missed their sum rule) (100 atoms): 2,065 s on 16 vCPUs (AMD EPYC).", "melt and quench on the learned potential PET-MAD-S 1.6 (100 atoms): 3,205 s on 4 vCPUs (Intel Xeon)."]}